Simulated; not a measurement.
{"formula": "Pd2Cu3", "space_group": "C2/m", "property": "Bader charges", "method": {"name": "r²SCAN, with Bader's analysis of the density", "program": "our DFT code", "known_error": "In our tests on over 100 crystals, our DFT code's and VASP's mean charges of an element differed by 0.01 e in the median, and by about 0.3 e at most, in perchlorates, where our DFT code's match a calculation with all the electrons."}, "notes": ["A Bader charge is not an oxidation state: in a salt it's usually smaller, and in an alloy it also counts how the atoms share the space.", "Our own script averages the atoms' charges, and gives any maximum of the density on a bond between two like atoms of a non-metal or metalloid to those atoms.", "Electrons between the atoms, as in an electride, count as an atom's unless the density has a maximum there."], "structure": {"cell": {"a": 8.21, "b": 3.757, "c": 5.813, "beta": 133.76}, "sites": [["Pd", "4i", 0.4077, 0, 0.2002], ["Cu", "2a", 0, 0, 0], ["Cu", "4i", 0.1974, 0, 0.5943]], "relaxed_in": "r²SCAN", "starting_structure": "a calculated one from the Alexandria database"}, "values": {"mean_charges_e": {"Pd": -0.28, "Cu": 0.19}, "mean_basin_volumes_Å3": {"Pd": 15.4, "Cu": 11.3}}, "ground_state": {"method": "r²SCAN", "program": "our DFT code", "energy_above_hull_meV_per_atom": 13, "magnetic_order": "none"}, "run_times": {"this_property": ["Our DFT code, r²SCAN single point with Bader charges (5 atoms, 1,296 k-points): 33 s on 4 vCPUs (AMD EPYC)."]}}